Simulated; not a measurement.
{"formula": "ScSn3", "space_group": "Cmcm", "property": "surface energy and work function", "of": {"face": "(0 1 0)", "termination": "2 Sn, with Sc at 2.25 Å beneath it as cut"}, "method": {"name": "r²SCAN on a slab", "program": "dft", "known_error": "In our r²SCAN tests, work functions were 0.2 eV too low on average and up to 0.7 (37 faces of 16 crystals), and five elements' mean surface energies within 21% of measurement; compounds' are untested."}, "notes": ["The surface stress is rough: in our test on one face of a metal, it went from 0.8 to 1.9 N/m with the mesh and the thickness.", "The cut breaks 10.8 Sn–Sn (2.93 Å) bonds per nm², for the two new faces together.", "The slab is bare and stoichiometric. A learned potential (PET-OMat) chose its cut and starting positions, from which r²SCAN relaxed it. A reconstruction may have been missed, and no other thickness was tried.", "The values leave out spin–orbit coupling.", "The remaining notes are on the crystal's structure and ground state.", "r²SCAN puts grey tin, the reference for Sn, about 0.1 eV per atom too far below white tin, the metal (against the real difference in Mehl et al., arXiv:2010.07168). So a metal's formation energy can be about 0.1 eV too high for each Sn atom, as our fit to measured intermetallics also finds, with a wide scatter. That changes its energy above the hull only where elemental Sn is a competing phase."], "values": {"surface_energy_J_per_m2": 0.61, "work_function_eV": 4.39, "tensile_surface_stress_averaged_over_directions_N_per_m": 0.2, "outer_atoms_move_out_from_slab_middle_A": {"Sn": {"least": -0.29, "greatest": 0.12}}}, "structure": {"cell": {"a": 4.289, "b": 21.336, "c": 4.317}, "sites": [["Sc", "4c", 0, 0.0759, 0.25], ["Sn", "4c", 0, 0.4531, 0.25], ["Sn", "4c", 0, 0.6813, 0.25], ["Sn", "4c", 0, 0.8184, 0.25]], "relaxed_in": "r²SCAN", "starting_structure": "a calculated one from the Alexandria database", "slab": {"atoms": 8, "thickness_A": 10.7, "surface_cell": {"a": 4.29, "b": 4.32, "gamma": 90.0}}}, "ground_state": {"method": "r²SCAN", "program": "dft", "energy_above_hull_meV_per_atom": 27, "magnetic_order": "none"}, "run_times": {"this_property": ["The learned potential PET-OMat, first guess at the structure, which DFT may not use (8 atoms): 10 s on 4 vCPUs (AMD EPYC).", "The learned potential PET-OMat, screening and relaxations of candidate slabs, 3 runs (at most 112 atoms): from 25 s (1 face) to 3.8 min (14 faces) on 16 vCPUs (AMD EPYC), summing to 4.9 min.", "r²SCAN relaxation in a fixed cell, 4 runs (cell with vacuum): from 9 s (8 atoms, 81 k-points, 4 steps) to 62 s (24 atoms, 36 k-points, 9 steps) on 16 vCPUs (AMD EPYC), summing to 2.8 min.", "r²SCAN single point (8 atoms, 169 k-points, cell with vacuum): 46 s on 4 vCPUs (Intel Xeon).", "r²SCAN single point, 6 runs: from 14 s (8 atoms, 1,040 k-points) to 49 s (8 atoms, 1,183 k-points) on 16 vCPUs, summing to 3.0 min.", "Together these used 2.9 vCPU-hours.", "These runs were for 4 cuts of its faces together."]}}